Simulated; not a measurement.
{"formula": "Cs2I4O11", "space_group": "P2_1/c", "property": "point defect", "of": {"defect": "Cl on O's site", "site": ["O", "4e", 0.3975, 0.0349, 0.6078]}, "method": {"name": "r²SCAN supercell at one k-point, searched from several starting structures in PBEsol, corrected for its size, and set against HSE06's band edges", "program": "VASP 6.6.1, with our DFT code for the band edges and the permittivity, and pydefect 0.10.1 for the correction"}, "notes": ["Charges from +1 to −1 were calculated, in a supercell of 136 atoms whose images lie 14.8 Å apart. There, at one mean-value k-point, away from Γ, VASP relaxed twelve defect structures with PBEsol, and then, with r²SCAN, the best at each charge that the defect held. A relaxation stops, often at its first step in the second functional, once it is predicted to gain under 4 meV more in the first or 8 meV in the second, and that gain is counted. One that runs out of steps may have up to 50 meV left. The size correction (after Kumagai and Oba) uses a static permittivity of 9 to 34 by axis. Of three sites it is on the one that is lowest at a charge of +1, by 0.07 and 1.33 eV in PBEsol. Its other charges were started only there, and on another site its levels may differ. Of the eleven sites that O has, only three were calculated.", "The remaining notes are on the crystal's structure and ground state.", "The gap in r²SCAN is typically 20 to 30% too narrow, by our tests."], "caution": "Some of these results are doubtful; see the notes after them.", "structure": {"cell": {"a": 12.818, "b": 7.474, "c": 16.241, "beta": 121.85}, "sites": [["Cs", "4e", 0.1247, 0.2459, 0.0606], ["Cs", "4e", 0.37, 0.2474, 0.4288], ["I", "4e", 0.009, 0.5166, 0.2343], ["I", "4e", 0.2324, 0.7207, 0.731], ["I", "4e", 0.27, 0.7232, 0.4953], ["I", "4e", 0.4929, 0.037, 0.738], ["O", "4e", 0.0613, 0.7455, 0.7202], ["O", "4e", 0.0776, 0.5317, 0.8936], ["O", "4e", 0.1074, 0.1147, 0.2501], ["O", "4e", 0.1583, 0.6781, 0.6033], ["O", "4e", 0.1635, 0.548, 0.4208], ["O", "4e", 0.2371, 0.5387, 0.2347], ["O", "4e", 0.3286, 0.7066, 0.9201], ["O", "4e", 0.3867, 0.1142, 0.2433], ["O", "4e", 0.3975, 0.0349, 0.6078], ["O", "4e", 0.3979, 0.5791, 0.5774], ["O", "4e", 0.4109, 0.7452, 0.7521]], "relaxed_in": "r²SCAN", "starting_structure": "a measured one from the Crystallography Open Database"}, "values": {"host_band_gap_eV": 4.33, "stable_charges": [1], "further_charges_may_be_stable": true, "transition_levels": [], "formation_energy_with_fermi_level_at_valence_band_top_eV": {"+1": -0.4}, "formation_energy_with_fermi_level_in_mid_gap_eV": 1.76, "growth_for_these_energies": {"chemical_potentials_from_elements_at_0_K_eV": {"Cl": -1.2, "O": 0.0}, "in_equilibrium_with": ["Cl₂ gas at 1000 K and 1 bar", "solid CsIO₃ from the Materials Project"]}}, "ground_state": {"method": "r²SCAN", "program": "our DFT code", "energy_above_hull_meV_per_atom": 0, "magnetic_order": "none"}, "notes_on_the_results": {"notes": ["Aligned by the mean electrostatic potential, HSE06's valence-band top lies 0.59 eV below r²SCAN's, and its conduction-band bottom 0.26 eV above r²SCAN's, whose gap is 3.48 eV with the supercell's settings. These values leave out spin–orbit coupling, which narrows the ground state's gap by 0.07 eV. Unless it is said below, a deep level stays put while those edges move, so its depth changes by that edge's shift.", "At a charge of +1, it has 2 I at 2.59 to 3.11 Å, 2 O at 3.09 to 3.15 Å and 2 Cs at 3.33 to 3.65 Å, where O had 2 I at 1.80 to 2.88 Å, 2 O at 2.78 Å and 2 Cs at 3.17 to 3.56 Å, and lies 0.3 Å off the site. At a charge of −1, it has 2 I at 2.60 to 3.02 Å and 2 Cs at 3.37 to 3.62 Å, where O had 2 I at 1.80 to 2.88 Å and 1 Cs at 3.17 Å, and lies 0.3 Å off the site, and 2 O atoms have moved 0.9 Å off their sites.", "By these energies the crystal can't form from I₂ and O₂ at 1000 K and 1 bar (−1.06 eV for I and −1.10 eV for O), so the growth that needs the least of those gases is taken, whether or not it is the best.", "The following capture's numbers are only for information, and aren't settled, since the energy of one of its two charges isn't. At a charge of 0 the defect can capture an electron from the conduction-band bottom, which frees 2.20 eV. The atoms then move, by 8.8 amu^½ Å in mass-weighted distance, and give 1.41 eV to phonons, so the emission peaks at 0.80 eV. Of that relaxation, 0.33 eV is the correction for the cell's size, mostly for the ions' polarisation beyond it. The motion and its forces are only those within the cell. By the forces that set off that motion, the phonons' mean energy is 37 meV, and so the Huang–Rhys factor is 38. That makes the band 0.54 eV wide at half its height in the cold, and 0.69 eV at 300 K. The two states' parabolas cross 0.11 eV up, which is the classical barrier to capture without light. Any error in HSE06's gap passes into these energies. This capture is at the level (0/−1), 2.13 eV above the valence-band top and 2.20 eV below the conduction-band bottom. That isn't among the levels above, since the state at a charge of 0 misses being stable by 0.40 eV where it comes nearest. In that state, with one unpaired electron and 50% of the atoms' spin on one I, it has 2 I at 2.62 to 3.05 Å, 1 O at 3.15 Å and 2 Cs at 3.37 to 3.61 Å, where O had 2 I at 1.80 to 2.88 Å, 1 O at 2.77 Å and 2 Cs at 3.17 to 3.56 Å.", "At a charge of −1, but for the move of the conduction-band bottom to HSE06's, electrons are bound hardly more deeply than in the perfect crystal, if at all, and may lie on the host. So that charge isn't counted. Whether a charge more negative than +1 is stable isn't known, since that turns on an energy that this method can't give.", "These numbers aren't settled, and are only for information. With the Fermi level at the valence-band top, the formation energy came out at 2.53 eV at a charge of 0 and 4.65 eV at −1. Counted from the valence-band top, the runs put the level (+1/−1) at 2.53 eV.", "With the Fermi level less than 0.40 eV above the valence-band top its energy is below zero, so it would form until it had pushed the Fermi level back.", "Only the nearest neighbours are listed, so longer bonds may be left out. HSE06 often makes so wide a gap too narrow, by a few tenths of an eV or, in the widest, by over 2 eV, so levels may lie further from one edge or both than is given, and one just inside the true gap may be missed. The edges' error also passes into the formation energies of charged states, and of those with a shallow or localised carrier."], "on_the_method": {"known_error": "Twenty donors' levels were 0.15 eV from measured ones on average, but the seven deeper than 0.1 eV were 0.4 off and the worst 1.4; formation energies were 0.5 eV off for Schottky and Frenkel pairs, nearly all in halides, and a like calculation of neutral oxygen vacancies was 0.8 eV off."}}, "run_times": {"this_property": ["Our DFT code, r²SCAN single point (68 atoms, 12 k-points): 31 s on 16 vCPUs (Intel Xeon).", "Our DFT code, HSE06 single point with band energies (68 atoms, 4 k-points, bands at 2 k-points): 6.9 min on 32 vCPUs (Intel Xeon).", "Our DFT code, r²SCAN single point with band energies (68 atoms, 16 k-points, bands at 4 k-points): 35 s on 16 vCPUs (Intel Xeon).", "Our DFT code, r²SCAN DFPT Γ-point phonons, permittivity and Born charges with their ground state (68 atoms, 12 k-points, further k-points of its own for the field's response): 17 min on 16 vCPUs (Intel Xeon).", "pydefect, finite-size charge corrections, 13 runs: 2 to 4 s each on 4 vCPUs (AMD EPYC), summing to 32 s.", "Its runs, timed or not, include those on the perfect crystal, and any on an element, but not those behind its hull of competing phases."]}}